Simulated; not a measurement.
{"formula": "Sr3Ca5Te8", "space_group": "R-3m", "property": "phonon spectrum", "method": {"name": "harmonic phonons by finite displacements in r²SCAN+rVV10", "program": "The DFT code for the forces and phonopy 4.13 for the interpolation, with our own scripts for the force constants and sums", "known_error": "In our tests of r²SCAN on insulators without moments, the highest optical frequency at Γ, without any longitudinal shift, was typically 1.3% from the measured one (91 crystals) and the entropy at 298 K 1.2% (62), with nine in ten within about 6 and 4%, but one soft polar mode was 30% too low."}, "notes": ["The force constants are from frozen waves at 4 distinct wavevectors, on a superlattice that is at least 18 Å across.", "The LO–TO splitting is from Born charges and ε∞ found by perturbation theory with r²SCAN.", "The optical frequencies at Γ are without the shift of the longitudinal modes.", "The sums over the modes are given whether or not the crystal survives to each temperature, and leave out anharmonicity and thermal expansion.", "An instability between the calculated wavevectors could be missed, as could a weak one to a uniform strain.", "The Debye temperature is that of a Debye spectrum with the same mean frequency, and can lie far from the usual one, which rests on the sound waves.", "The dispersion's lines are in the reciprocal axes of the conventional cell, and run from Γ up to the wave that doubles the primitive cell. A point with * is interpolated, which is least sure for the lowest branches, and can make a real mode imaginary. At ζ = 0 the longitudinal modes have their shift for that direction.", "Wavevectors q are in the reciprocal axes of the conventional cell.", "The values leave out spin–orbit coupling.", "The remaining notes are on the crystal's structure and ground state.", "The gap in r²SCAN+rVV10 is typically 20 to 30% too narrow, by our tests.", "With spin–orbit coupling a gap in r²SCAN+rVV10 is usually too narrow, so it needn't be nearer the real one than the gap without."], "values": {"has_imaginary_modes": false, "highest_frequency_cm-1": 219, "optical_frequencies_at_gamma_cm-1": [53, 54, 54, 55, 55, 56, 78, 78, 79, 79, 80, 92, 92, 92, 93, 94, 94, 107, 114, 114, 116, 116, 116, 116, 118, 118, 123, 123, 123, 141, 145, 146, 146, 151, 151, 154, 160, 160, 160, 163, 163, 202, 205, 205, 205], "highest_longitudinal_frequency_at_gamma_cm-1": 219, "frequencies_at_zone_boundary_cm-1": {"q = (0, 1/2, 1)": [41, 41, 43, 43, 60, 60, 60, 65, 69, 70, 72, 72, 78, 91, 92, 92, 94, 100, 101, 102, 102, 109, 109, 110, 114, 118, 120, 120, 128, 131, 136, 137, 142, 147, 147, 148, 153, 153, 160, 160, 162, 168, 175, 176, 184, 184, 185, 185], "q = (0, 0, 3/2)": [54, 54, 58, 58, 65, 67, 67, 73, 73, 76, 77, 79, 79, 79, 82, 85, 85, 88, 88, 89, 89, 95, 95, 97, 123, 123, 125, 129, 129, 133, 133, 135, 143, 143, 147, 148, 158, 158, 158, 159, 159, 160, 160, 185, 187, 187, 189, 219], "q = (1/2, 0, 1/2)": [55, 55, 56, 57, 66, 68, 70, 71, 72, 74, 76, 77, 80, 83, 83, 84, 87, 87, 90, 90, 92, 93, 94, 94, 123, 127, 127, 128, 128, 132, 133, 134, 138, 144, 146, 147, 150, 150, 158, 160, 163, 174, 176, 178, 180, 184, 201, 212]}, "dispersion_cm-1": {"(ζ, 0, 0)": {"ζ = 0": [0, 0, 0, 53, 54, 54, 55, 55, 56, 78, 78, 79, 79, 80, 92, 92, 92, 93, 94, 94, 107, 114, 116, 116, 116, 116, 116, 118, 118, 123, 123, 123, 141, 145, 146, 151, 151, 153, 154, 160, 160, 163, 163, 200, 202, 205, 205, 212], "ζ = 3/4*": [36, 52, 57, 59, 62, 64, 67, 72, 72, 73, 74, 75, 76, 80, 81, 85, 85, 90, 94, 95, 96, 103, 103, 104, 122, 122, 123, 125, 129, 131, 131, 134, 142, 145, 148, 149, 152, 155, 158, 159, 160, 165, 165, 184, 185, 188, 197, 209], "ζ = 3/2": [41, 41, 43, 43, 60, 60, 60, 65, 69, 70, 72, 72, 78, 91, 92, 92, 94, 100, 101, 102, 102, 109, 109, 110, 114, 118, 120, 120, 128, 131, 136, 137, 142, 147, 147, 148, 153, 153, 160, 160, 162, 168, 175, 176, 184, 184, 185, 185]}, "(ζ, ζ, 0)": {"ζ = 0": [0, 0, 0, 53, 54, 54, 55, 55, 56, 78, 78, 79, 79, 80, 92, 92, 92, 93, 94, 94, 107, 114, 116, 116, 116, 116, 116, 118, 118, 123, 123, 123, 141, 145, 146, 151, 151, 153, 154, 160, 160, 163, 163, 200, 202, 205, 205, 212], "ζ = 1/3*": [45, 53, 53, 59, 60, 61, 61, 67, 72, 75, 75, 75, 78, 82, 83, 86, 87, 93, 98, 100, 102, 102, 102, 103, 123, 125, 125, 125, 127, 131, 132, 133, 139, 146, 148, 148, 150, 153, 155, 160, 170, 172, 174, 176, 179, 186, 188, 198], "ζ = 1/2": [41, 41, 43, 43, 60, 60, 60, 65, 69, 70, 72, 72, 78, 91, 92, 92, 94, 100, 101, 102, 102, 109, 109, 110, 114, 118, 120, 120, 128, 131, 136, 137, 142, 147, 147, 148, 153, 153, 160, 160, 162, 168, 175, 176, 184, 184, 185, 185]}, "(0, 0, ζ)": {"ζ = 0": [0, 0, 0, 53, 54, 54, 55, 55, 56, 78, 78, 79, 79, 80, 92, 92, 92, 93, 94, 94, 107, 114, 114, 116, 116, 116, 116, 118, 118, 123, 123, 124, 142, 146, 146, 151, 151, 154, 160, 160, 160, 163, 163, 183, 203, 205, 205, 219], "ζ = 3/4*": [30, 30, 42, 58, 59, 59, 64, 64, 66, 75, 75, 82, 82, 83, 83, 83, 86, 92, 92, 94, 100, 104, 104, 105, 119, 119, 121, 126, 126, 128, 128, 130, 144, 145, 145, 151, 154, 154, 159, 159, 159, 162, 162, 183, 197, 198, 198, 219], "ζ = 3/2": [54, 54, 58, 58, 65, 67, 67, 73, 73, 76, 77, 79, 79, 79, 82, 85, 85, 88, 88, 89, 89, 95, 95, 97, 123, 123, 125, 129, 129, 133, 133, 135, 143, 143, 147, 148, 158, 158, 158, 159, 159, 160, 160, 185, 187, 187, 189, 219]}}, "density_of_states": {"bin_width_cm-1": 20, "percent_of_modes": [0, 2, 8, 18, 16, 8, 16, 15, 8, 8, 2]}, "mean_frequency_cm-1": 115, "mean_frequency_by_element_cm-1": {"Sr": 112, "Ca": 154, "Te": 92}, "debye_temperature_of_the_mean_frequency_K": 221, "widest_gap_cm-1": 0, "zero_point_energy_meV_per_atom": 21.4, "vibrational_free_energy_meV_per_atom": {"50 K": 20, "100 K": 14, "200 K": -12, "298 K": -51, "600 K": -212, "1000 K": -486}, "vibrational_entropy_J_per_K_mol_atoms": {"50 K": 6.3, "100 K": 17.4, "200 K": 32.5, "298 K": 42.0, "600 K": 59.2, "1000 K": 71.9}, "isochoric_heat_capacity_J_per_K_mol_atoms": {"50 K": 11.6, "100 K": 19.7, "200 K": 23.4, "298 K": 24.2, "600 K": 24.8, "1000 K": 24.9}, "isochoric_specific_heat_at_298_K_J_per_g_K": 0.261, "mean_on_site_force_constant_N_per_m": {"Sr": 71, "Ca": 59, "Te": 71}, "rms_displacement_along_one_axis_at_298_K_Å": {"Sr": 0.106, "Ca": 0.111, "Te": 0.102}, "rms_displacement_along_one_axis_at_0_K_Å": {"Sr": 0.045, "Ca": 0.055, "Te": 0.041}, "rms_displacement_by_axis_at_298_K_Å": {"Sr": {"c": 0.106, "perpendicular to c": 0.105}, "Ca": {"c": 0.111, "perpendicular to c": 0.112}, "Te": {"c": 0.102, "perpendicular to c": 0.102}}}, "structure": {"cell": {"a": 9.147, "c": 22.417}, "sites": [["Sr", "9d", 0.5, 0, 0.5], ["Ca", "3a", 0, 0, 0], ["Ca", "3b", 0, 0, 0.5], ["Ca", "9e", 0.5, 0, 0], ["Te", "6c", 0, 0, 0.2543], ["Te", "18h", 0.1638, 0.8362, 0.5862]], "relaxed_in": "r²SCAN+rVV10", "starting_structure": "a calculated one from the Alexandria database"}, "ground_state": {"method": "r²SCAN+rVV10", "program": "dft", "energy_above_hull_meV_per_atom": 9, "magnetic_order": "none"}, "notes_on_the_results": {"notes": ["The zone's boundary is listed only where a wave doubles the cell. The softest mode there has 66% of its kinetic energy on Te and 24% on Sr, and moves the atoms mostly perpendicular to c.", "The spectrum has no gap wider than 6 cm⁻¹."]}, "run_times": {"this_property": ["r²SCAN+rVV10 single point (16 atoms, 4×4×4 k-mesh): 33 s on 4 vCPUs (AMD EPYC).", "r²SCAN+rVV10 single point, 53 runs: from 21 s (16 atoms, 4×4×4 k-mesh) to 59 s (32 atoms, 32 k-points) on 16 vCPUs (AMD EPYC), summing to 34 min.", "r²SCAN DFPT permittivity and Born charges with their ground state (16 atoms, 3×3×3 k-mesh, further k-points of its own for the field's response): 47 s on 16 vCPUs (AMD EPYC).", "phonopy, phonon spectrum and thermal properties from given force constants (16 atoms): 3 s on 4 vCPUs (AMD EPYC).", "phonopy, phonon density of states from given force constants (16 atoms): 2 s on 4 vCPUs (AMD EPYC).", "phonopy, phonon dispersion from given force constants (16 atoms): 2 s on 4 vCPUs (AMD EPYC).", "Together these used 9.3 vCPU-hours."]}}